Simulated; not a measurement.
{"formula": "SrS", "space_group": "Fm-3m", "property": "point defect", "of": {"defect": "Li on Sr's site"}, "method": {"name": "DD-RSH-CAM supercell at one k-point, with the atoms held where r²SCAN+rVV10 left them after a search in PBEsol, and corrected for its size", "program": "VASP 6.6.1, with our DFT code for the band gap and the permittivities, and pydefect 0.10.1 for the correction", "known_error": "Four deep acceptors' levels were 0.4 to 1.2 eV deeper than measured."}, "notes": ["Charges from +1 to −1 were calculated, in a supercell of 54 atoms whose images lie 12.8 Å apart. There, at one mean-value k-point, away from Γ, VASP relaxed ten defect structures with PBEsol, and then, with r²SCAN+rVV10, the best at each charge that the defect held. A relaxation stops, often at its first step in the second functional, once it is predicted to gain under 4 meV more in the first or 8 meV in the second, and that gain is counted. One that runs out of steps may have up to 50 meV left. The size correction (after Kumagai and Oba) uses a static permittivity of 10.2.", "This Li has no valence electron left to give once the defect's charge is −1, so at +1 the further holes are on the host's atoms. Only the nearest neighbours are listed, so longer bonds may be left out.", "The remaining notes are on the crystal's structure and ground state.", "The gap in r²SCAN+rVV10 is typically 20 to 30% too narrow, by our tests."], "caution": "Some of these results are doubtful; see the notes after them.", "structure": {"cell": {"a": 6.016}, "sites": [["Sr", "4a", 0, 0, 0], ["S", "4b", 0.5, 0.5, 0.5]], "relaxed_in": "r²SCAN+rVV10", "starting_structure": "a measured one from the Crystallography Open Database"}, "values": {"host_band_gap_eV": 4.27, "stable_charges": [1, -1], "transition_levels": [{"charges": "+1/-1", "above_valence_band_eV": 0.99, "below_conduction_band_eV": 3.28}]}, "ground_state": {"method": "r²SCAN+rVV10", "program": "our DFT code", "energy_above_hull_meV_per_atom": 0, "magnetic_order": "none"}, "notes_on_the_results": {"notes": ["VASP then ran DD-RSH-CAM on three of the defect's structures and on the perfect cell, with the atoms held. Those are the states that were stable in r²SCAN or might become so, and the hybrid hasn't tested any other charge. The valence-band top is the perfect cell's highest level, moved by r²SCAN's step from its k-point to the true top, and the gap of 4.3 eV is DD-RSH-CAM's by our DFT code. DD-RSH-CAM's share of exact exchange falls from 100% at short range to 23% at long range, which is the inverse of the crystal's electronic permittivity, and is half way between at 0.4 Å.", "As the Fermi level rises through the gap, the defect's charge goes from +1 to −1. (+1/−1) lies 0.99 eV above the valence-band top and 3.28 eV below the conduction-band bottom. It takes more than one electron at once (negative U), and there the charge 0 lies 0.32 eV higher.", "Counting from the valence-band top, the study from r²SCAN+rVV10's energies, in HSE06's gap of 3.4 eV, has (+1/0) unsettled at 0.03 eV; (0/−1) at 0.63 eV. That puts (0/−1) 2.81 eV below HSE06's conduction-band bottom. That study's energy at a charge of 0 isn't plain r²SCAN's, whose self-interaction tends to spread a carrier. The trapped hole's energy is taken from its orbital, as calculated in the same structure without that carrier.", "At a charge of −1, it has 6 S at 2.90 to 3.14 Å, where Sr had 6 S at 3.01 Å. At a charge of +1, it has 6 S at 2.59 to 3.19 Å, where Sr had 6 S at 3.01 Å, and lies 0.6 Å off the site, and 2 S atoms have moved 1.1 Å towards the defect's site, and two S have formed a bond of 2.13 Å.", "With self-interaction taken out, the study in r²SCAN traps a hole 0.63 eV from the valence-band top, at a charge of 0. Methods can differ by half an eV or more on such a carrier, even on one structure."]}, "run_times": {"this_property": ["Our DFT code, r²SCAN DFPT permittivity and Born charges with their ground state (2 atoms, 6×6×6 k-mesh, further k-points of its own for the field's response): 5 s on 4 vCPUs (AMD EPYC).", "Our DFT code, RPA@r²SCAN dielectric matrix at one q-point with its ground state (2 atoms, 2×2×2 k-mesh, 489 empty bands, 150 eV screening cutoff): 3 s on 4 vCPUs (AMD EPYC).", "Our DFT code, DD-RSH-CAM single point (2 atoms, 6×6×6 k-mesh): 5 s on 16 vCPUs (AMD EPYC).", "Our DFT code, r²SCAN single point, 2 runs (2 atoms): 4 s (9×9×9 k-mesh) and 6 s (6×6×6 k-mesh) on 4 vCPUs (AMD EPYC).", "Our DFT code, r²SCAN single point with band energies, 3 runs (2 atoms): from 4 s (6×6×6 k-mesh, bands at 46 k-points) to 4 s (7×7×7 k-mesh, bands at 4 k-points) on 4 vCPUs (AMD EPYC), summing to 12 s.", "Our DFT code, HSE06 single point (2 atoms, 6×6×6 k-mesh): 4 s on 16 vCPUs (AMD EPYC).", "Our DFT code, r²SCAN DFPT Γ-point phonons, permittivity and Born charges with their ground state (2 atoms, 6×6×6 k-mesh, further k-points of its own for the field's response): 7 s on 4 vCPUs (AMD EPYC).", "pydefect, finite-size charge corrections, 15 runs: 2 to 3 s each on 4 vCPUs, summing to 36 s.", "Its runs, timed or not, include those on the perfect crystal, and the semilocal search for the defect's structures."]}}